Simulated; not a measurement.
{"formula": "LiGaSi2O6", "space_group": "C2/c", "property": "point defect", "of": {"defect": "Ga vacancy"}, "method": {"name": "HSE06 supercell at one k-point, with the atoms held where r²SCAN left them after a search in PBEsol, and corrected for its size", "program": "VASP 6.6.1, with our DFT code for the band gap and the permittivities, and pydefect 0.10.1 for the correction", "known_error": "This sort of defect wasn't checked systematically, but donors' levels deeper than 0.1 eV were 0.3 eV from measured ones on average, and anion vacancies' 0.5 eV; it binds localised holes less deeply than our study in r²SCAN, by up to 2 eV in the widest gaps."}, "notes": ["Charges from +3 to −3 were calculated, in a supercell of 80 atoms whose images lie 9.6 Å apart. There, at one mean-value k-point, away from Γ, VASP relaxed 57 defect structures with PBEsol, and then, with r²SCAN, the best at each charge that the defect held. A relaxation stops, often at its first step in the second functional, once it is predicted to gain under 4 meV more in the first or 8 meV in the second, and that gain is counted. One that runs out of steps may have up to 50 meV left. The size correction (after Kumagai and Oba) uses a static permittivity of 7.3 to 9.6 by axis.", "VASP then ran HSE06 on six of the defect's structures and on the perfect cell, with the atoms held. Those are the states that were stable in r²SCAN or might become so, and the hybrid hasn't tested any other charge. The valence-band top is the perfect cell's highest level, moved by r²SCAN's step from its k-point to the true top, and the gap of 6.5 eV is HSE06's by our DFT code.", "At a charge of −1 or above, the vacancy's holes can bond the anions around it in many ways. So further starting structures brought those anions together, or moved one towards the empty site. The most promising new structures, if any, were also relaxed in r²SCAN, and count where it finds them clearly lower. A still lower one isn't ruled out.", "Only the nearest neighbours are listed, so longer bonds may be left out.", "The remaining notes are on the crystal's structure and ground state.", "The gap in r²SCAN is typically 20 to 30% too narrow, by our tests."], "caution": "Some of these results are doubtful; see the notes after them.", "values": {"host_band_gap_eV": 6.51, "stable_charges": null, "transition_levels": [{"charges": "+3/+1", "above_valence_band_eV": null, "below_conduction_band_eV": null}, {"charges": "+1/0", "above_valence_band_eV": 1.64, "below_conduction_band_eV": 4.88}, {"charges": "0/-1", "above_valence_band_eV": null, "below_conduction_band_eV": null}, {"charges": "-1/-3", "above_valence_band_eV": null, "below_conduction_band_eV": null}]}, "structure": {"cell": {"a": 9.563, "b": 8.594, "c": 5.274, "beta": 110.34}, "sites": [["Li", "4e", 0, 0.243, 0.25], ["Ga", "4e", 0, 0.5987, 0.25], ["Si", "8f", 0.2026, 0.0912, 0.7383], ["O", "8f", 0.114, 0.4159, 0.1444], ["O", "8f", 0.133, 0.2616, 0.6707], ["O", "8f", 0.1432, -0.0034, 0.4537]], "relaxed_in": "r²SCAN", "starting_structure": "a measured one from the Crystallography Open Database"}, "ground_state": {"method": "r²SCAN", "program": "our DFT code", "energy_above_hull_meV_per_atom": 13, "magnetic_order": "none"}, "notes_on_the_results": {"notes": ["The perfect crystal gains by a distortion that a defect or a carrier set off in another calculation, so it is probably unstable at 0 K, and these numbers are for the undistorted form.", "The study in r²SCAN has these doubts. The closed shell at a charge of −1 came out unstable beside a stable open one, from whose structure it wasn't started. So a lower form or spin of it may have been missed, and its energy and levels aren't settled. There is only a bound on the energy at a charge of +2, so the levels on either side aren't settled. With the Fermi level at the conduction-band bottom, Li on Ga's site and a distant vacancy of Li together may cost less, so there this vacancy may turn into such a pair. By this method a hole also traps itself in the perfect crystal, by 1.00 eV, so no more than the rest of its depth binds it to the defect. The hybrid ran only on its structures, so a level beside a charge of −1 isn't settled here either.", "A hybrid can put a charge's structures and spins in another order than r²SCAN does, and tends to favour bonds between anions. So any other one that r²SCAN had relaxed was to be repeated too, if by r²SCAN's differences of energy it would come within 0.2 eV of being stable in HSE06, within 0.5 eV at a charge that HSE06 hadn't yet run, or within 0.8 eV where it has more such bonds than r²SCAN's choice. That added one run, at a charge of −2, but that changes none of the stable states. One further state at a charge of +2 was left out, since r²SCAN holds its carriers only loosely. It is probably stable all the same.", "The level (+3/+1) isn't settled: at a charge of +2, its electron might trap itself in so polar a crystal, and no distortion that would trap it was calculated. Whatever that state's energy, the charges +3 and +1 cross 0.28 eV above the valence-band top and 6.23 eV below the conduction-band bottom. The charge of +1 may not be stable at all, since the state at a charge of +2 may lie lower. (+1/0) lies 1.64 eV above the valence-band top and 4.88 eV below the conduction-band bottom.", "At a charge of −3, its 6 nearest O (at first 1.90 to 2.09 Å away) move about 0.25 Å outwards. At a charge of −1, its 6 nearest O (at first 1.90 to 2.09 Å away) move by up to 0.7 Å outwards, and two O have formed a bond of 1.50 Å. At a charge of 0, with one unpaired electron and 76% of the atoms' spin on one O, one O atom nearby moves 1.5 Å, and then has 1 O at 1.38 Å. At a charge of +1, one O atom nearby moves 1.7 Å, into the empty site, and then has 2 O at 1.41 to 1.54 Å. At a charge of +3, one O atom nearby moves 1.6 Å, and then has 2 O at 1.42 to 1.56 Å, while one other O atom moves 1.0 Å, and 5 atoms have between them formed 3 O–O bonds of 1.42 to 1.56 Å.", "At a charge of +1, HSE06 leaves a force of 1.2 eV/Å, net of any in the perfect cell, on an atom, so that state might gain up to some tenths of an eV by relaxing.", "Where this defect's charge is +3 or +1, an atom has left its site, or a carrier lies some way off, so the defect has no clear centre. The size correction's point charge is then put at whichever of several places, among the defect's parts, makes the correction largest. One point charge describes so extended a defect only roughly, so those energies and their levels are less sure.", "HSE06 often makes so wide a gap too narrow, by a few tenths of an eV or, in the widest, by over 2 eV, so levels may lie further from one edge or both than is given, and one just inside the true gap may be missed.", "Another form of this crystal is 1 meV per atom lower, so this one may be unstable to a distortion that this supercell can't hold.", "Any figure here that rests on the energy at a charge of +3 may be only rough. The size correction takes the defect for one point charge, which fits at least one of its states there poorly.", "Separate calculations, on this crystal or similar ones, suggest that, at a charge of +2, −1, −2 or −3, the vacancy may have a lower structure than this search found, in which an atom of another element has left its own site for the empty one. So the values that this is estimated to change most aren't given, and others may be off by some tenths of an eV. The other values and notes are for the structures that were found, which may persist behind a barrier that wasn't calculated."]}, "run_times": {"this_property": ["Our DFT code, r²SCAN single point (20 atoms, 48 k-points): 9 s on 4 vCPUs (AMD EPYC).", "Our DFT code, HSE06 single point with band energies (20 atoms, 30 k-points, bands at 1 k-point): 46 s on 16 vCPUs (AMD EPYC).", "Our DFT code, r²SCAN single point with band energies (20 atoms, 96 k-points, bands at 4 k-points): 13 s on 4 vCPUs (AMD EPYC).", "Our DFT code, r²SCAN DFPT Γ-point phonons, permittivity and Born charges with their ground state (20 atoms, 48 k-points, further k-points of its own for the field's response): 27 s on 16 vCPUs (AMD EPYC).", "pydefect, finite-size charge corrections, 79 runs: 2 to 4 s each on 4 vCPUs (AMD EPYC), summing to 2.9 min.", "Its runs, timed or not, include those on the perfect crystal, and the semilocal search for the defect's structures."]}}